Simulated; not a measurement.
{"formula": "CaGa2TeO6", "space_group": "C2/c", "property": "Seebeck coefficient against doping and temperature", "of": {"carriers": "electrons"}, "method": {"name": "Boltzmann equation at a constant relaxation time, on r²SCAN's bands with spin–orbit coupling", "program": "The DFT code and BoltzTraP2 26.3.1", "known_error": "In our only tests with gaps over 1 eV in r²SCAN, on three oxides and TiCoSb, whose gaps reach 2.2 eV, it fell short of all 14 measured coefficients, typically by a third."}, "notes": ["BoltzTraP2 interpolated the bands from 199 k-points that symmetry leaves distinct, and misses further points near the edges by about 1 meV.", "Each mass is that of one parabolic band with as many electrons and the same conductivity or Seebeck coefficient.", "The values without an axis are for grains of all orientations side by side. In so low a symmetry the axes are the conductivity's principal ones, which are found anew at each doping and temperature.", "While one sign of carrier conducts, the coefficient depends on how the relaxation time changes with energy, and not on its length. The second set of values has scattering in proportion to the density of states, which in doped crystals missed measurements by more, nearly always falling short, and sometimes had the wrong sign.", "The highest power factor is sought among the dopings of 10¹⁷ to 10²¹ per cm³ that give the coefficient the carriers' own sign, and leave the Fermi level within 0.5 eV of the gap.", "Doping only moves the Fermi level in the static crystal's bands, which is crude at 10²¹ per cm³. Phonon drag and polarons are left out, and whether the crystal can be so doped or so heated isn't calculated.", "The remaining notes are on the crystal's structure and ground state.", "The gap in r²SCAN is typically 20 to 30% too narrow, by our tests."], "structure": {"cell": {"a": 10.372, "b": 9.229, "c": 5.845, "beta": 105.66}, "sites": [["Ca", "4e", 0, 0.0985, 0.25], ["Ga", "8f", 0.208, 0.4092, 0.2448], ["Te", "4e", 0, 0.7189, 0.25], ["O", "8f", 0.1032, 0.1244, 0.6601], ["O", "8f", 0.1189, 0.2503, 0.09], ["O", "8f", 0.1766, 0.4393, 0.5343]], "relaxed_in": "r²SCAN", "starting_structure": "a calculated one from the Alexandria database"}, "values": {"net_doping_per_cm3": [1e+18, 1e+19, 1e+20, 1e+21], "seebeck_coefficient_microvolt_per_K": {"300 K": [-645, -447, -252, -69], "600 K": [-706, -507, -309, -112], "900 K": [-734, -536, -337, -136]}, "seebeck_coefficient_with_scattering_by_density_of_states_microvolt_per_K": {"300 K": [-606, -408, -222, -64], "600 K": [-688, -489, -293, -101], "900 K": [-720, -522, -324, -125]}, "seebeck_coefficient_by_axis_microvolt_per_K": {"best conducting": {"300 K": [-638, -440, -244, -64], "600 K": [-697, -499, -301, -103], "900 K": [-724, -525, -326, -124]}, "second": {"300 K": [-672, -474, -275, -79], "600 K": [-725, -526, -327, -127], "900 K": [-752, -554, -355, -154]}, "third": {"300 K": [-660, -462, -266, -80], "600 K": [-726, -528, -329, -135], "900 K": [-760, -561, -363, -164]}}, "conductivity_over_relaxation_time_1e18_per_ohm_m_s": {"300 K": [0.016, 0.16, 1.6, 15], "600 K": [0.015, 0.15, 1.5, 13], "900 K": [0.013, 0.13, 1.3, 12]}, "conductivity_over_relaxation_time_by_axis_1e18_per_ohm_m_s": {"best conducting": {"300 K": [0.036, 0.36, 3.5, 30], "600 K": [0.031, 0.31, 3.0, 26], "900 K": [0.026, 0.26, 2.6, 23]}, "second": {"300 K": [0.0069, 0.069, 0.72, 7.9], "600 K": [0.0075, 0.075, 0.75, 7.6], "900 K": [0.0073, 0.073, 0.73, 7.1]}, "third": {"300 K": [0.0054, 0.054, 0.55, 5.7], "600 K": [0.0056, 0.056, 0.56, 5.7], "900 K": [0.0056, 0.056, 0.56, 5.5]}}, "fermi_level_above_the_conduction_band_bottom_eV": {"300 K": [-0.13, -0.07, -0.01, 0.1], "600 K": [-0.31, -0.19, -0.07, 0.09], "900 K": [-0.51, -0.33, -0.15, 0.07]}, "conductivity_mass_in_electron_masses": {"300 K": [1.7, 1.7, 1.8, 1.9], "600 K": [1.9, 1.9, 1.9, 2.1], "900 K": [2.2, 2.2, 2.2, 2.4]}, "seebeck_mass_in_electron_masses": {"300 K": [3.2, 3.2, 3.2, 2.4], "600 K": [2.6, 2.6, 2.5, 2.1], "900 K": [2.1, 2.1, 2.1, 1.8]}, "highest_power_factor_over_relaxation_time_1e10_W_per_m_K2_s": {"300 K": 12, "600 K": 20, "900 K": 24}, "doping_at_that_power_factor_per_cm3": {"300 K": 3e+20, "600 K": 4e+20, "900 K": 6e+20}, "seebeck_coefficient_at_that_power_factor_microvolt_per_K": {"300 K": -166, "600 K": -180, "900 K": -187}, "gap_of_these_bands_eV": 3.46}, "ground_state": {"method": "r²SCAN", "program": "dft", "energy_above_hull_meV_per_atom": 84, "magnetic_order": "none"}, "notes_on_the_results": {"notes": ["The bands have a gap of 3.46 eV, against a gap of 3.49 eV without spin–orbit coupling.", "Within 0.3 eV of their bottom, the conduction bands have minima at the zone-boundary point k = (1, 0, 0) (one valley). Here k is in the reciprocal axes of the conventional cell. Valleys with a barrier of under 15 meV between them count as one."]}, "run_times": {"this_property": ["r²SCAN+SOC single point with band energies, 3 runs (20 atoms, 40 k-points): from 24 s (bands at 14 k-points) to 2.1 min (bands at 178 k-points) on 16 vCPUs (Intel Xeon), summing to 3.2 min.", "BoltzTraP2, band interpolation and Boltzmann transport (20 atoms, 12 bands, 199 irreducible k-points): 4 s on 4 vCPUs (AMD EPYC).", "BoltzTraP2, band interpolation and search for valleys (20 atoms, 12 bands, 199 irreducible k-points): 2 s on 4 vCPUs (AMD EPYC).", "Together these used 52 vCPU-minutes."]}}